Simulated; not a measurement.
{"material": "amorphous Nb₀.₇Al₀.₃O₂.₂ on GaN", "family": "amorphous insulators on GaN and silicon carbide", "design": {"channel": "GaN", "host": "Nb", "guest": "Al", "share": 0.3, "nitrogen": 0}, "what": "one cell of amorphous Nb₀.₇Al₀.₃O₂.₂", "formula": "Al9Nb21O66", "method": "Quenched from the melt with the learned potential PET-MAD, which also gave the vibrations, and relaxed with its cell in r²SCAN (our DFT code). The gap with vibrations is from one snapshot, so its difference from the gap at rest is noisy. A gap is at Γ. It passes over one filled level for every 20 anions, and up to as many empty ones that are spread over fewer than ten atoms. The number of empty levels that are passed over is 0 in r²SCAN, 0 in HSE06, and in dielectric-dependent PBE0 0 at rest and 1 in the snapshot. So those four gaps may not all end on the same level. With no empty level passed over in each, and the same filled ones, the gaps would be 3.20, 4.23, 5.25 and 5.32 eV. Our DFT code is version 0.2.0, and VASP is version 6.6.1, in our patched build r10. PET-MAD gives forces in two ways, as the gradient of its energy and by a quicker direct prediction, which needn't agree with it. This cell was quenched with the gradient, and the glasses in the method's own check against measurements with the direct forces. The optical permittivity is from r²SCAN in VASP.", "check_against_measurements": {"summary": "Barriers for holes were compared with 18 photoemission values from three groups, mostly of simple oxides on GaN. A change of insulator within one group's values was 0.63 eV off, against 1.03 eV for predicting no change, but among the metal oxides alone it was hardly better than predicting no change. Barriers for electrons failed the same check (1.6 eV off, no better than no change), and oxynitrides, the interface's own dipole and the other properties are unchecked.", "properties": {"barrier for holes": {"bar": "missed, with an error in a change of 0.63 eV, where 0.5 was allowed and predicting no change gives 1.03", "least_change_taken_as_resolved": "0.65 eV"}}, "failed": {"barrier for electrons": "an error in a change of 1.63 eV, against a bar of 0.50 and 1.60 for predicting no change"}}, "known_limit": "Against 12 measured cases on GaN and SiC, ten of this method's conduction edges were within about 0.8 eV, as often high as low. MgO's was about 3 eV too low, and that of an oxide of Al and Ti 1.5 eV too high. So a change in the barrier for electrons between insulators was no better than predicting none.", "caveats": ["By our own rule, a cell is partly crystallised if its cations' strongest Bragg peak is over half a perfect crystal's. Glassy ones have 0.15 to 0.4 of it, and some lie between.", "The hybrid's gaps of these glasses can miss those of real films by about 2 eV either way. Silica's is 9.9 eV against a measured 8.9 (Afanas'ev and Stesmans, 2000), and MgO's barriers on GaN are 2.3 eV for holes and 0.1 for electrons, against a measured 1.2 and 2.8 (Supardan and colleagues, 2019)."], "quench_ps": 13.8, "partly_crystallised": false, "density_g_cm3": 3.539, "optical_permittivity_zz": 3.587, "gap_ev": {"r2scan": 3.199, "hse06": 4.225, "dielectric_dependent_pbe0": 5.252, "dielectric_dependent_pbe0_with_vibrations": null}, "cations": {"Al": {"anions_around": 4.444, "median_bond_angstrom": 1.78}, "Nb": {"anions_around": 5.0, "median_bond_angstrom": 1.896}}, "largest_force_left_ev_angstrom": 0.031, "structure_from_learned_potential": {"lattice_angstrom": [[11.472, 0.0, 0.0], [0.0, 11.472, 0.0], [0.0, 0.0, 11.472]], "sites_fractional": [["Nb", 0.2582, 0.5014, 0.4122], ["Al", 0.9971, 0.9171, 0.8861], ["O", 0.7342, 0.8331, 0.4462], ["Al", 0.2393, 0.5803, 0.6897], ["O", 0.3923, 0.4549, 0.9974], ["O", 0.6262, 0.2573, 0.5282], ["O", 0.244, 0.2266, 0.7167], ["Nb", 0.9454, 0.6677, 0.7118], ["O", 0.7704, 0.3003, 0.3366], ["O", 0.1042, 0.6462, 0.7111], ["O", 0.4005, 0.1258, 0.4409], ["O", 0.8155, 0.4261, 0.1288], ["Nb", 0.8084, 0.1995, 0.4648], ["O", 0.9465, 0.4844, 0.6969], ["O", 0.7741, 0.1946, 0.1144], ["O", 0.8385, 0.7682, 0.0459], ["O", 0.3434, 0.2756, 0.1216], ["O", 0.8605, 0.2944, 0.5821], ["O", 0.0182, 0.3054, 0.1623], ["O", 0.5893, 0.1298, 0.7485], ["Al", 0.6586, 0.9334, 0.5437], ["O", 0.5203, 0.8586, 0.5957], ["Nb", 0.8025, 0.0449, 0.0751], ["O", 0.3204, 0.9266, 0.0389], ["Nb", 0.3535, 0.757, 0.273], ["O", 0.1119, 0.0571, 0.5631], ["Nb", 0.9603, 0.422, 0.057], ["O", 0.4076, 0.0666, 0.2191], ["O", 0.9059, 0.6878, 0.5535], ["O", 0.1486, 0.4055, 0.0202], ["Al", 0.1937, 0.9448, 0.4752], ["Nb", 0.3864, 0.8387, 0.6831], ["Nb", 0.0084, 0.7039, 0.4186], ["Nb", 0.6879, 0.3314, 0.1989], ["O", 0.0924, 0.5684, 0.4254], ["O", 0.44, 0.3228, 0.6012], ["O", 0.3238, 0.645, 0.4024], ["Nb", 0.4784, 0.262, 0.4312], ["O", 0.8922, 0.008, 0.9427], ["O", 0.1051, 0.0076, 0.8239], ["O", 0.4601, 0.9311, 0.81], ["Nb", 0.1218, 0.1205, 0.708], ["Nb", 0.3245, 0.083, 0.0875], ["Nb", 0.8864, 0.3487, 0.7428], ["O", 0.595, 0.3079, 0.0467], ["O", 0.7067, 0.9358, 0.6968], ["O", 0.106, 0.813, 0.4712], ["Nb", 0.2283, 0.7969, 0.984], ["O", 0.3197, 0.8961, 0.3881], ["O", 0.7148, 0.3529, 0.7517], ["O", 0.2305, 0.7708, 0.1771], ["O", 0.3794, 0.3924, 0.3921], ["O", 0.7544, 0.0619, 0.5189], ["Nb", 0.4532, 0.3078, 0.9818], ["Nb", 0.1932, 0.3248, 0.1761], ["O", 0.9962, 0.221, 0.7416], ["O", 0.1703, 0.1318, 0.1198], ["O", 0.9133, 0.3689, 0.9097], ["O", 0.4393, 0.6473, 0.1909], ["O", 0.665, 0.0279, 0.969], ["O", 0.2414, 0.6382, 0.982], ["Al", 0.4359, 0.9934, 0.3541], ["O", 0.2118, 0.4686, 0.2532], ["Nb", 0.6164, 0.9659, 0.8247], ["Nb", 0.0537, 0.1152, 0.2674], ["O", 0.9503, 0.0395, 0.1676], ["O", 0.6437, 0.8045, 0.8844], ["O", 0.7361, 0.95, 0.198], ["O", 0.1685, 0.2439, 0.314], ["O", 0.9459, 0.1544, 0.3879], ["O", 0.3516, 0.6787, 0.6687], ["O", 0.4584, 0.3292, 0.8084], ["O", 0.1289, 0.0009, 0.34], ["O", 0.0598, 0.8238, 0.0039], ["O", 0.4035, 0.147, 0.9569], ["Nb", 0.6591, 0.8555, 0.3053], ["Al", 0.5832, 0.6025, 0.1706], ["Al", 0.3242, 0.3563, 0.7009], ["O", 0.6079, 0.4658, 0.2295], ["O", 0.2779, 0.9254, 0.6087], ["O", 0.9485, 0.8123, 0.7839], ["O", 0.6385, 0.599, 0.0262], ["O", 0.2638, 0.4701, 0.7961], ["O", 0.4887, 0.8597, 0.2586], ["O", 0.5588, 0.2481, 0.2934], ["Nb", 0.5812, 0.2754, 0.6949], ["Al", 0.9739, 0.7288, 0.1071], ["O", 0.5777, 0.9779, 0.4107], ["Al", 0.2536, 0.4927, 0.949], ["O", 0.2529, 0.4656, 0.5811], ["Nb", 0.7378, 0.6933, 0.9447], ["O", 0.6668, 0.7064, 0.2455], ["O", 0.8204, 0.6196, 0.8231], ["O", 0.991, 0.5821, 0.064], ["O", 0.9722, 0.7348, 0.2617], ["O", 0.2641, 0.8201, 0.8348]]}, "structure_after_r2scan": {"lattice_angstrom": [[11.715, -0.062, 0.197], [-0.062, 11.604, -0.031], [0.197, -0.031, 11.221]], "sites_fractional": [["Nb", 0.2679, 0.5024, 0.4136], ["Al", 0.0002, 0.9155, 0.8834], ["O", 0.7221, 0.8309, 0.4452], ["Al", 0.2411, 0.5779, 0.6953], ["O", 0.3942, 0.4577, 0.0041], ["O", 0.6243, 0.2549, 0.527], ["O", 0.2463, 0.23, 0.7233], ["Nb", 0.9502, 0.6635, 0.7117], ["O", 0.7708, 0.296, 0.3318], ["O", 0.1033, 0.6308, 0.7184], ["O", 0.4028, 0.1271, 0.4408], ["O", 0.8198, 0.4279, 0.1276], ["Nb", 0.8023, 0.194, 0.4603], ["O", 0.9363, 0.4815, 0.686], ["O", 0.773, 0.1974, 0.1053], ["O", 0.8362, 0.7585, 0.0495], ["O", 0.3404, 0.276, 0.1265], ["O", 0.8533, 0.284, 0.5816], ["O", 0.0161, 0.31, 0.1644], ["O", 0.5822, 0.1273, 0.7486], ["Al", 0.6493, 0.9332, 0.5432], ["O", 0.5133, 0.862, 0.5977], ["Nb", 0.8015, 0.0468, 0.0717], ["O", 0.303, 0.9352, 0.0409], ["Nb", 0.3584, 0.7569, 0.2729], ["O", 0.1235, 0.0635, 0.5596], ["Nb", 0.9649, 0.4226, 0.0555], ["O", 0.4091, 0.0677, 0.2148], ["O", 0.9143, 0.6876, 0.5511], ["O", 0.1528, 0.4077, 0.0233], ["Al", 0.1957, 0.9469, 0.4733], ["Nb", 0.3798, 0.8412, 0.6877], ["Nb", 0.0208, 0.703, 0.417], ["Nb", 0.6915, 0.3339, 0.1949], ["O", 0.107, 0.5728, 0.4263], ["O", 0.4447, 0.3264, 0.6028], ["O", 0.3336, 0.646, 0.4062], ["Nb", 0.4792, 0.2628, 0.431], ["O", 0.8896, 0.999, 0.9384], ["O", 0.1014, 0.0144, 0.8227], ["O", 0.4567, 0.9245, 0.8206], ["Nb", 0.1239, 0.1281, 0.7076], ["Nb", 0.3226, 0.0877, 0.0876], ["Nb", 0.8839, 0.3464, 0.7394], ["O", 0.5945, 0.3125, 0.0469], ["O", 0.7002, 0.9353, 0.6962], ["O", 0.1109, 0.8155, 0.4714], ["Nb", 0.2212, 0.798, 0.9902], ["O", 0.3204, 0.8996, 0.384], ["O", 0.7146, 0.3436, 0.7575], ["O", 0.2369, 0.7676, 0.1796], ["O", 0.3832, 0.3913, 0.3896], ["O", 0.7437, 0.0592, 0.5141], ["Nb", 0.4529, 0.3115, 0.9905], ["Nb", 0.1875, 0.3236, 0.1794], ["O", 0.9992, 0.2263, 0.7322], ["O", 0.1688, 0.1392, 0.1193], ["O", 0.9206, 0.3683, 0.9067], ["O", 0.4406, 0.645, 0.1888], ["O", 0.6657, 0.0305, 0.9685], ["O", 0.2403, 0.6415, 0.9794], ["Al", 0.4366, 0.9952, 0.35], ["O", 0.218, 0.465, 0.2552], ["Nb", 0.6101, 0.965, 0.8279], ["Nb", 0.0519, 0.1109, 0.2662], ["O", 0.9482, 0.0464, 0.1618], ["O", 0.6469, 0.8082, 0.8911], ["O", 0.7384, 0.9501, 0.1956], ["O", 0.1537, 0.246, 0.3203], ["O", 0.9406, 0.1456, 0.3889], ["O", 0.3461, 0.6827, 0.6742], ["O", 0.4592, 0.3292, 0.8131], ["O", 0.1286, 0.9984, 0.3344], ["O", 0.0559, 0.8235, 0.0057], ["O", 0.4084, 0.1497, 0.9582], ["Nb", 0.6546, 0.8546, 0.302], ["Al", 0.5815, 0.5988, 0.1709], ["Al", 0.3305, 0.356, 0.7074], ["O", 0.613, 0.4667, 0.233], ["O", 0.2774, 0.9254, 0.6096], ["O", 0.959, 0.8087, 0.7804], ["O", 0.6363, 0.5948, 0.0221], ["O", 0.2727, 0.4707, 0.8012], ["O", 0.4894, 0.8598, 0.2509], ["O", 0.5632, 0.2485, 0.2907], ["Nb", 0.5818, 0.2727, 0.6976], ["Al", 0.9695, 0.724, 0.1047], ["O", 0.5729, 0.976, 0.4069], ["Al", 0.26, 0.4967, 0.9568], ["O", 0.2576, 0.4657, 0.583], ["Nb", 0.7355, 0.6938, 0.945], ["O", 0.6602, 0.7067, 0.2413], ["O", 0.8204, 0.6224, 0.8198], ["O", 0.9946, 0.5814, 0.0589], ["O", 0.9774, 0.7318, 0.261], ["O", 0.2558, 0.8271, 0.8378]]}, "notes_on_the_results": {"why_null": "Values of dielectric_dependent_pbe0_with_vibrations that aren't known to be sound are left out."}, "run_times": ["r²SCAN and HSE06 on the channel's crystal in our DFT code (4 atoms): 11 s on 16 vCPUs (Intel Xeon).", "melt and quench of the insulator on the channel with PET-MAD, 10 runs (286 atoms): 745 to 2,671 s each on 16 vCPUs (AMD EPYC, Intel Xeon).", "r²SCAN relaxation of the stack in our DFT code, 10 runs (376 atoms): 476 to 778 s each on 16 vCPUs (AMD EPYC, Intel Xeon).", "melt, quench and vibrations of the glass with PET-MAD, on its energy's gradient, 6 runs (96 atoms): 3,819 to 3,945 s each on 4 vCPUs (AMD EPYC).", "r²SCAN relaxation of the glass in our DFT code, 6 runs (96 atoms): 129 to 460 s each on 16 vCPUs (AMD EPYC, Intel Xeon).", "levels of the glass in our DFT code, once with HSE06 and twice with dielectric-dependent PBE0, 6 runs (96 atoms): 182 to 456 s each on 16 vCPUs (AMD EPYC, Intel Xeon)."]}